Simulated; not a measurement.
{"what": "the O 1s XPS line, atom by atom", "series": ["the O 1s line in this stack, by the atom's bonds and depth, with typical atoms of the commonest and the most unlike bondings"], "stack": "SiO₂ on Si(001)", "model": "The clean cell has 258 atoms and is 12.2 × 12.2 Å in the plane. It repeats 18 Å of Si and 12 Å of amorphous SiO₂, with no vacuum. In the plane the Si has r²SCAN's lattice constant (a = 5.444 Å). The film is one small, fully bonded network of about 2.3 g/cm³, which stands in for the glass. The channel's atoms with one, two and three bonds to O number 2, 6 and 2 at interface 1, and 4, 5 and 2 at interface 2. The cell is one of 48 networks that were annealed by switching bonds under a model of springs, with six H atoms on chosen sorts of site. The learned potential PET-MAD relaxed the lowest, and r²SCAN chose among eight for a low energy, a clean gap, a small field in the channel and a usual density. The cell was aged until 47 anneals and pushes with PET-MAD proposed nothing that r²SCAN put 0.01 eV lower. r²SCAN then relaxed its atoms and its period. A real interface has many local structures, and this is only one.", "method": "XPS binding energies by ΔSCF in VASP 6.6.1, with plane waves to 420 eV and PAW potentials, in the screened hybrid HSE06, the meta-GGA r²SCAN and the GGA PBEsol, each self-consistent. A binding energy is the total energy with one core electron taken from one atom, less the ground state's, with the atoms held. The valence electrons relax about the hole. The hole is spherical and has no spin, and the other core electrons are frozen, so there are no multiplets, spin–orbit splittings, satellites or widths. The structures were relaxed beforehand in our DFT code's HSE06. The runs have the one k-point (¼, ¼, ¼). The electron leaves the cell, and the hole's periodic images are removed by this study's own solution of Komsa and Pasquarello's model, with the layers' calculated optical permittivities. That leaves a lone hole at its nearest interface, with the thick layer on each side going on for ever, and with any layer of under 8.5 Å between them as it is. No layer has free carriers. The PAW files are H, O and Si_GW. VASP's warning from BRMIX comes once, as a charged cell's run starts from neutral atoms' densities, and is harmless there. Where mixing didn't settle, a run went on by direct minimisation, and any error from FEXCP is that first try's.", "known_errors": "Against measurements, this study's HSE06 values (r²SCAN's at metals) were off on average by 0.32 eV (28.4%) in 55 shifts of atoms at interfaces or defects (with the right sign in 50 of the 51 of 0.3 eV or more), 0.33 eV (12.1%) in 16 shifts between layers (with the right sign in 16 of the 16 of 0.3 eV or more) and 0.42 eV (42% of a typical shift of 1 eV) in 38 lines counted from another element's or from a metal's Fermi level. Our marks are 25% with nine right signs in ten for each of the first two groups, and 0.5 eV for the third. By those, the first misses. Without GeO₂'s values, whose miss led us to change Ge's PAW file, the first group was 0.29 eV (26.6%) off, and the first misses. 49 more measured values have no calculated one. A measured peak's assignment to a bonding is itself often inferred, and some were measured on another shell, as Ga's and Ge's 3d. Of the shifts in the first two groups, O's 12 were 0.50 eV (32.1%) off. As a test of the frozen core, HSE06's shifts between gas molecules were set against all-electron ΔSCF in PySCF: O 1s was, on average over 15 shifts, 0.02 eV (1%) off. In r²SCAN, a cell of twice the area moved six shifts in three clean stacks by up to 0.04 eV (4% of a shift of 1 eV), and a 4 × 4 mesh of k-points by up to 0.01. A shift between two layers includes this model's interface dipole. Its error can only be judged from the band offsets, which have the functional's own error too. In our DFT code's HSE06 its barrier for holes from Si into amorphous SiO₂, as a mean over its interfaces, is 0.74 eV (17%) under the median of 4 laboratories' measurements.", "conventions": "A shift is positive where the binding energy is higher, and counts from a layer's mean line in the clean stack: O 1s from that of the amorphous SiO₂. A mean line is that of the layer's regular inner atoms, with their mean initial state and the mean screening of up to three of them. A shift's initial-state part is that of the core's Kohn–Sham level in the ground state, and its final-state part is the rest, which comes from how the hole is screened. Each binding energy is calculated as a difference from the same line in a gas, and put on an absolute scale by the measured O 1s at 539.9 eV in H₂O (as given in Huang, J. Chem. Theory Comput., 20, 7990, 2024). A shift uses no measured value. The valence edge of Si is its bulk's, at the layer's middle in the clean stack, in each functional's own bands, and a crystal's includes spin–orbit coupling. Its distance from this cell's last filled level is our DFT code's, with r²SCAN's for PBEsol. A measurement from the Fermi level is higher by that level's height over the edge. An IAO charge is an atom's charge in our DFT code's intrinsic atomic orbitals, in HSE06, without the hole. Atoms keep their numbers in the clean stack. A depth counts from the plane that divides two layers, which an interface's own atoms can lie on either side of. Both interfaces are Si(001) under SiO₂.", "mean_lines": [{"line": "O 1s", "layer": "amorphous SiO₂", "inner_atoms": 42, "of_which_a_hole_counts_in_the_mean": 3, "shift_eV": "the zero", "O 1s binding energy from the valence edge of Si, eV": {"HSE06": 532.3, "r²SCAN": 532.63, "PBEsol": 532.79}, "standard_deviation_of_their_initial_state_shifts_in_PBEsol_eV": 0.1, "slope_of_the_layer's_initial_state_shifts_along_z_in_PBEsol_eV_per_nm": 0.11, "part of the line that is screening by the other layers, in the continuum model, eV": -0.22}], "atoms_with_a_hole": [{"atom": "O189", "place": "0.3 Å into the Si from interface 1", "bonds_angstrom": {"Si158": 1.612, "Si121": 1.626}, "bond_angles_degrees": [137], "iao_charge": -0.93, "O 1s shift, eV": {"HSE06": -0.99, "r²SCAN": -1.0, "PBEsol": -0.99}, "parts_of_PBEsol's_shift_eV": {"initial_state": -0.05, "final_state": -0.94}}, {"atom": "O140", "place": "3.8 Å into the amorphous SiO₂ from interface 1", "bonds_angstrom": {"H141": 0.96, "Si165": 1.611}, "bond_angles_degrees": [115], "iao_charge": -0.85, "O 1s shift, eV": {"HSE06": -0.11, "r²SCAN": -0.13, "PBEsol": -0.18}, "parts_of_PBEsol's_shift_eV": {"initial_state": -0.42, "final_state": 0.24}}, {"atom": "O186", "place": "5.3 Å into the amorphous SiO₂ from interface 1", "bonds_angstrom": {"Si175": 1.607, "Si162": 1.619}, "bond_angles_degrees": [145], "iao_charge": -0.93, "O 1s shift, eV": {"HSE06": 0.06, "r²SCAN": 0.05, "PBEsol": 0.05}, "parts_of_PBEsol's_shift_eV": {"initial_state": 0.06, "final_state": -0.01}}, {"atom": "O226", "place": "5.7 Å into the amorphous SiO₂ from interface 2", "bonds_angstrom": {"Si164": 1.61, "Si152": 1.622}, "bond_angles_degrees": [139], "iao_charge": -0.93, "O 1s shift, eV": {"HSE06": -0.03, "r²SCAN": -0.03, "PBEsol": -0.04}, "parts_of_PBEsol's_shift_eV": {"initial_state": -0.03, "final_state": -0.01}}, {"atom": "O246", "place": "5.3 Å into the amorphous SiO₂ from interface 2", "bonds_angstrom": {"Si168": 1.604, "Si175": 1.611}, "bond_angles_degrees": [129], "iao_charge": -0.93, "O 1s shift, eV": {"HSE06": -0.1, "r²SCAN": -0.12, "PBEsol": -0.11}, "parts_of_PBEsol's_shift_eV": {"initial_state": -0.12, "final_state": 0.01}}], "agreement_of_the_functionals_on_those_shifts": {"margin": 0.1, "all methods": {"on_each_atom's_sign": {"agree": 2, "disagree": 0, "too_close_to_tell": 3}, "on_each_pair's_order": {"agree": 6, "disagree": 0, "too_close_to_tell": 4}}, "r²SCAN against HSE06": {"on_each_atom's_sign": {"agree": 2, "disagree": 0, "too_close_to_tell": 3}, "on_each_pair's_order": {"agree": 6, "disagree": 0, "too_close_to_tell": 4}, "mean_difference": -0.012, "mean_absolute_difference_as_percent_of_the_mean_size": 4.7, "mean_absolute_difference_in_changes_between_atoms_as_percent_of_their_mean_size": 2.3}, "PBEsol against HSE06": {"on_each_atom's_sign": {"agree": 2, "disagree": 0, "too_close_to_tell": 3}, "on_each_pair's_order": {"agree": 6, "disagree": 0, "too_close_to_tell": 4}, "mean_difference": -0.02, "mean_absolute_difference_as_percent_of_the_mean_size": 7.8, "mean_absolute_difference_in_changes_between_atoms_as_percent_of_their_mean_size": 6.4}}, "PBEsol's initial-state shifts of all the O atoms, with no hole": [{"layer": "amorphous SiO₂", "bonded_to": "one H and one Si", "atoms": 1, "mean_eV": -0.42}, {"layer": "amorphous SiO₂", "bonded_to": "two Si", "atoms": 85, "mean_eV": 0.04, "range_eV": [-0.18, 0.39]}], "median minutes for one hole on 32 CPUs, with each functional starting from the last one's orbitals": {"PBEsol": 4.3, "r²SCAN": 5.0, "HSE06": 21.6}, "run_times": ["single points of the ground state in VASP, in PBEsol, then r²SCAN, then HSE06 (258 atoms): 2,171 s on 32 vCPUs (Intel Xeon).", "single points with a core hole in VASP, in PBEsol, then r²SCAN, then HSE06, 5 runs (258 atoms): 1,434 to 2,900 s each on 32 vCPUs (AMD EPYC)."]}